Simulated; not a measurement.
{"formula": "CaPdAl3", "space_group": "P2_1/m", "property": "electric field gradients and quadrupole couplings", "method": {"name": "r²SCAN", "program": "our DFT code", "known_error": "In our tests on 74 crystals, 83 quadrupole couplings of various elements lay typically 10% from the measured ones, and within 25% four times in five, though small ones can be far off."}, "notes": ["The gradients are for atoms at rest. Vzz is the tensor's principal value of largest size. A coupling is the size of eQVzz/h, for the isotope's tabulated quadrupole moment Q (Stone, IAEA, INDC(NDS)-0833, 2021). A site's number counts its element's sites in the structure's order.", "The gradient at Pd is what is left of large parts that cancel. In our repeats of gradients over 0.3 × 10²¹ V/m² that passed our other checks, our DFT code's and VASP's sizes differed by over a quarter at 3 of 36 sites of Pd and 12 of 55 of Pt."], "caution": "Some of these results are doubtful; see the notes after them.", "structure": {"cell": {"a": 6.782, "b": 4.178, "c": 7.134, "beta": 107.17}, "sites": [["Ca", "2e", 0.1879, 0.25, 0.1746], ["Pd", "2e", 0.4639, 0.25, 0.736], ["Al", "2e", 0.0835, 0.25, 0.6384], ["Al", "2e", 0.6592, 0.25, 0.4798], ["Al", "2e", 0.6581, 0.25, 0.1008]], "relaxed_in": "r²SCAN", "starting_structure": "a calculated one from the Alexandria database"}, "values": {"sites": {"Ca": {"Vzz_1e21_V_per_m2": 2.57, "asymmetry": 0.02, "isotope": "43Ca", "quadrupole_coupling_size_MHz": 2.54, "highest_NQR_line_MHz": 0.544}, "Pd": {"Vzz_1e21_V_per_m2": -2.59, "asymmetry": 0.75, "isotope": "105Pd", "quadrupole_coupling_size_MHz": 41.3, "highest_NQR_line_MHz": 11.4}, "Al1": {"Vzz_1e21_V_per_m2": -2.73, "asymmetry": 0.07, "Vzz_axis": "towards a neighbouring Pd", "isotope": "27Al", "quadrupole_coupling_size_MHz": 9.68, "highest_NQR_line_MHz": 2.9}, "Al2": {"Vzz_1e21_V_per_m2": 1.5, "asymmetry": 0.92, "Vzz_axis": "at 51° to its shortest bond (to Pd)", "isotope": "27Al", "quadrupole_coupling_size_MHz": 5.32, "highest_NQR_line_MHz": 1.43}, "Al3": {"Vzz_1e21_V_per_m2": -2.06, "asymmetry": 0.3, "Vzz_axis": "towards a neighbouring Al", "isotope": "27Al", "quadrupole_coupling_size_MHz": 7.3, "highest_NQR_line_MHz": 2.15}}}, "ground_state": {"method": "r²SCAN", "program": "our DFT code", "energy_above_hull_meV_per_atom": 71, "magnetic_order": "none"}, "notes_on_the_results": {"notes": ["By Löwdin's projections, Al1's p orbital along the axis of Vzz holds 0.81 electrons, and the two across it 0.71 each on average; Al2's p orbital along the axis of Vzz holds 0.69 electrons, and the two across it 0.78 each on average; Al3's p orbital along the axis of Vzz holds 0.85 electrons, and the two across it 0.73 each on average. These counts move charge from anions to cations, so they compare only between sites with like neighbours, and to about 0.03 electron. In our tests an imbalance of under 0.2 electron followed the gradient poorly.", "At Ca and Pd, a coarser mesh of k-points may change the gradient by up to a quarter, or by 0.04 × 10²¹ V/m² where it is small.", "Where the asymmetry is near 1, Vzz's sign and axis say little."]}, "run_times": {"this_property": ["Our DFT code, r²SCAN single point with electric field gradients, 2 runs (10 atoms): 11 s (972 k-points) and 19 s (2,100 k-points) on 16 vCPUs (Intel Xeon).", "Our DFT code, r²SCAN single point (10 atoms, 480 k-points): 13 s on 16 vCPUs (Intel Xeon).", "Together these used 11 vCPU-minutes."]}}